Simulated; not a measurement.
{"formula": "BaEr2CuO5", "space_group": "Pnma", "property": "relaxed structure and ground state", "method": {"name": "BLYP", "program": "our DFT code", "in_general": "The crystal is relaxed with density functional theory in our DFT code, a plane-wave PAW code, using BLYP, a GGA functional, with spin. DFT starts from a learned potential's guess (PET-MAD or PET-OMat) where that lies near the starting structure, and from the starting structure too where the guess goes far. A few collinear magnetic orders are tried wherever a moment survives, and the relaxation keeps the starting symmetry unless such an order lowers it. All this is at 0 K, for perfectly ordered crystals, without zero-point energy, spin–orbit coupling, a Hubbard U or long-range dispersion forces.", "caveats": ["Holding 4f in the core can leave false steps in formation energy against La and Lu, which keep it in the valence. We haven't measured them in BLYP. A frozen 4f shell overstates the lanthanides' contraction. In our r²SCAN tests against measured cells, insulators' volumes were typically 2% too large with Pr or Nd and 1 to 2% too small with Dy to Tm, against 0.5% too large with Y, La or Lu.", "Our PAW files hold the 4f electrons of Er in the core, as those of a trivalent ion, so its 4f moments and levels are left out unless a method treats that shell by name."]}, "notes": ["Er is calculated as trivalent, with its 4f electrons held in the core, so their moment and levels are left out. Its PAW file is pslibrary's, regenerated by Quantum ESPRESSO 7.5's atomic code with an added f projector that was set by agreement with VASP.", "Holding 4f in the core can leave false steps in formation energy against La and Lu, which keep it in the valence. We haven't measured them in BLYP. A frozen 4f shell overstates the lanthanides' contraction. In our r²SCAN tests against measured cells, insulators' volumes were typically 2% too large with Pr or Nd and 1 to 2% too small with Dy to Tm, against 0.5% too large with Y, La or Lu."], "values": {"volume_Å3_per_atom": 14.28, "density_g_per_cm3": 7.95, "formation_energy_eV_per_atom": -2.823, "band_gap_eV": 0.82, "least_direct_gap_eV": 0.83, "magnetic_order_without_4f_moments": "antiferromagnetic", "net_spin_moment_without_4f_moments_μB_per_formula_unit": 0.0, "largest_atomic_spin_moment_without_4f_moments_μB": 0.53}, "structure": {"cell": {"a": 12.278, "b": 5.725, "c": 7.312}, "sites": [["Ba", "4c", 0.0954, 0.25, 0.0676], ["Er", "4c", 0.2143, 0.25, 0.6113], ["Er", "4c", 0.4269, 0.25, 0.8958], ["Cu", "4c", 0.3387, 0.25, 0.2778], ["O", "4c", 0.4015, 0.25, 0.5884], ["O", "8d", 0.0698, -0.0041, 0.6556], ["O", "8d", 0.2289, 0.0029, 0.3556]], "relaxed_in": "BLYP", "starting_structure": "a measured one from the Crystallography Open Database", "before_relaxation": {"space_group": "Pnma", "cell": {"a": 12.12, "b": 5.613, "c": 7.093}, "sites": [["Ba", "4c", 0.096, 0.25, 0.0719], ["Er", "4c", 0.2113, 0.25, 0.6164], ["Er", "4c", 0.427, 0.25, 0.8973], ["Cu", "4c", 0.3408, 0.25, 0.284], ["O", "4c", 0.4084, 0.25, 0.5609], ["O", "8d", 0.0834, 0.0063, 0.6685], ["O", "8d", 0.2197, 0.0004, 0.3371]]}}, "measured": ["Measured at an unlisted temperature: a = 12.120 Å, b = 5.613 Å and c = 7.093 Å (Kan et al., Journal of the European Ceramic Society 21, 2593, 2001; COD 1526526). The relaxed volume is 6.5% larger. In the measured cell, the relaxed fractional coordinates put every atom within 0.22 Å of its measured place. One O atom's nearest neighbours in the measured crystal include Cu at 2.13 Å, and in the relaxed one those two lie 2.40 Å apart."], "notes_on_the_results": {"notes": ["Relaxed BaEr₂CuO₅: space group Pnma, 36 atoms in the primitive cell, 14.28 Å³ per atom, 7.95 g/cm³", "Neighbours: Ba has 11 O at 2.64 to 3.36 Å and 2 Cu at 3.35 and 3.36 Å. Er1 has 7 O at 2.31 to 2.40 Å. Er2 has 7 O at 2.27 to 2.42 Å and 1 Cu at 3.00 Å. Cu has 5 O (2 at 2.01, 2 at 2.03 and 1 at 2.40 Å) and 2 Er at 2.88 and 3.00 Å [CuO₅ square pyramid]. O1 has 2 Er at 2.27 and 2.31 Å, 1 Cu at 2.40 Å and 3 Ba (1 at 2.64 and 2 at 2.87 Å). O2 and O3 have 1 Cu at 2.01 to 2.03 Å, 3 Er at 2.31 to 2.42 Å and 2 Ba at 3.02 to 3.36 Å. The shortest Er–Er distance is 3.34 Å, Ba–Er 3.64 Å and Ba–Ba 3.83 Å.", "DFT ends in this structure both from the starting structure and from a learned potential's guess.", "Formation energy: −2.823 eV per atom, from bcc Ba (space group Im-3m), hcp Er (space group P6_3/mmc), fcc Cu (space group Fm-3m) and O₂ molecules.", "Magnetism: antiferromagnetic, with no net moment. Spins are opposed in half of the Cu–Cu pairs at 5.13 Å and in all at 5.72 Å. The spins form alternating (011) layers, 4.5 Å apart. The moments within atomic spheres, whose radii are about 0.4 of each atom's shortest bond and so grow with it, are Cu ±0.53, O2 ±0.09, O3 ±0.10 μB. Er's 4f moment is left out, since its 4f electrons are held in the core.", "This is the lowest state found from 14 collinear starts. On the structure relaxed from parallel spins, rougher runs with fewer k-points give the states these energies in meV per Cu, by the share of Cu–Cu pairs that are opposed: this order (half at 5.13 Å, half at 5.87 Å, none at 6.15 Å and all at 7.31 Å), −18.9; half at 5.13 Å, half at 5.87 Å, none at 6.15 Å and none at 7.31 Å, −18.9; half at 5.13 Å, half at 5.87 Å, half at 6.15 Å and all at 7.31 Å, −14.2; half at 5.13 Å, half at 5.87 Å, half at 6.15 Å and none at 7.31 Å, −14.2; all at 5.13 Å, none at 5.87 Å, all at 6.15 Å and none at 7.31 Å, −10.9; parallel, 0. With the full k-points, and relaxed only where that promised a gain, this state lies 19.5 meV per Cu below parallel spins. Relaxing this order promised next to no gain, so its structure is the one to which the parallel start relaxed. The list leaves out further states, from −13.5 up.", "Band gap (BLYP): 0.82 eV, indirect. The least direct gap is 0.83 eV. That is in the zone of the magnetic cell, which is twice as large as the crystal's primitive cell and folds its bands."]}, "run_times": {"this_calculation": ["The learned potential PET-OMat, first guess at the structure, which DFT may not use (36 atoms): 9 s on 4 vCPUs (Intel Xeon).", "Our DFT code, BLYP single point, 10 runs (36 atoms): from 43 s (24 k-points, light settings) to 2.8 min (24 k-points, spin-polarised, light settings) on 4 vCPUs (Intel Xeon), summing to 18 min.", "Our DFT code, BLYP single point, 15 runs (spin-polarised): from 19 s (36 atoms, 24 k-points, light settings) to 80 s (72 atoms, 16 k-points, light settings) on 16 vCPUs, summing to 11 min.", "Our DFT code, BLYP relaxation, 2 runs (36 atoms, spin-polarised): 2.5 min (24 k-points, 7 steps) and 4.4 min (48 k-points, 9 steps) on 16 vCPUs.", "Our DFT code, BLYP single point with band energies, 3 runs (72 atoms, 45 k-points, spin-polarised): from 3.5 min (bands at 10 k-points) to 13 min (bands at 48 k-points) on 16 vCPUs, summing to 21 min.", "Together these used 12 vCPU-hours."]}}